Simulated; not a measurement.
{"material": "amorphous SiO₂/largely crystalline HfO₂ with an oxide layer of 50% Lu and 50% Tl", "family": "dipole layers between amorphous silica and largely crystalline hafnia", "design": {"dopant": "Tl", "codopant": "Lu", "share": 50}, "added_cations_1e14_per_cm2": {"Lu": 3.63, "Tl": 3.63}, "method": "Learned potentials made this structure. NEP89 quenched the two films, and PET-MAD relaxed them, and then, with every mass set to 25 u, melted the middle of the stack at 5000 K, held it at 3200 K for 4.5 ps, cooled it to 1400 K in 9 ps and then to 100 K, and relaxed it. r²SCAN at 500 eV (PAW, Γ point, dipole correction) then relaxed it for up to 12 steps, towards 0.12 eV/Å. Atoms tagged 0 stayed where the potentials put them, and those tagged 2 moved as one body. The undoped stacks' and crystalline oxides' values were calculated beforehand in the DFT code, with the same PAW files. A threshold shift is the vacuum step of a blank, which is the same stack with a layer of HfO₂, less this stack's.", "check_against_measurements": "This method missed its check: for six elements, differences between mean shifts were 0.32 V off, where 0.25 was allowed and predicting no change gives 0.44. That supports a large change's direction, and not its size. The other quantities are unchecked. No measured shift was compared for Lu. No measured shift was compared for Tl.", "limits": "There is no silicon channel, gate metal or fixed charge, and the layer was put at the interface by hand. The potentials have no explicit long-range electrostatics. PET-MAD's energies favour large dipoles more than r²SCAN's do, so it probably exaggerates differences between layers. The slab's free faces can set its gap. The melt's height is fixed by an assumed volume for each oxide, which the added thickness mostly repeats.", "note": "This is one small glass. Its step scatters from glass to glass by 0.6 to 1.2 V, depending on the layer, so only the mean of many is a prediction. A state's shares are as the DFT code divides it among the atoms, and another division would give other shares.", "zero_of_the_shifts": "The blank only adds HfO₂ to HfO₂, which should shift nothing, yet its vacuum step lies 0.26 ± 0.05 V from that of the stack with no layer, for an unknown cause. So the zero of these shifts is unsure by about that much, and those from the blank were mostly more negative than the measured ones.", "threshold_shift_of_all_cells_V": {"mean": -0.734, "standard_error": 0.084, "cells": 125, "mean_from_the_stack_with_no_layer": -0.454}, "r2SCAN": {"vacuum_step_hafnia_less_silica_eV": 0.706, "slab_gap_eV": 1.888, "highest_filled_state_shares": {"O": 0.9, "Si": 0.0, "Hf": 0.04, "Lu": 0.02, "Tl": 0.04}, "lowest_empty_state_shares": {"O": 0.53, "Si": 0.46, "Hf": 0.0, "Lu": 0.0, "Tl": 0.0}, "threshold_shift_V": -1.59, "largest_force_left_eV_per_angstrom": 0.137, "dopants": {"Lu": {"effective_coordination_number": 5.41, "oxygen_bond_angstrom": 2.221, "share_of_its_oxygens_on_Si": 0.2, "share_of_its_oxygens_on_Hf": 0.85}, "Tl": {"effective_coordination_number": 3.48, "oxygen_bond_angstrom": 2.592, "share_of_its_oxygens_on_Si": 0.2, "share_of_its_oxygens_on_Hf": 0.87}}, "Si_O_Si_bridges": 46, "oxygens_on_one_Si": 3, "O_O_bonds": 0}, "structure_from_the_learned_potentials": {"cell_angstrom": [10.5, 10.5, 29.0], "elements": "O Si O O O O Si O O O Si O O Si O O Si Si Si O O Si O O O Si Si O Si O O O Si O O Si Si O O Si O Si O Si O O O O Si Si O O Si O O Si O O Si O O O O O O O Si O O O Si O O O Hf O O O O O Hf O O Hf O O Hf O O O Hf O O O Hf O O O Hf O Hf O O O O O O O O O O O Hf O O Hf Hf Hf O O Hf O O Hf Hf Hf Hf Hf Hf Hf O O O Hf Hf Hf O O O O O O Hf O O Lu O Tl Lu O O O O O Tl Tl Lu Lu Tl O", "tags": "0100100010110011011101001011001101001001100010000001001000010111011011111122122211121122122121122121112221121222221121222221212221111111211112121111111111111111", "positions_angstrom": [[7.891, 5.193, 6.436], [9.323, 1.861, 10.733], [6.822, 0.282, 8.166], [1.609, 0.13, 8.117], [1.967, 1.647, 10.352], [0.536, 1.276, 5.995], [8.693, 3.921, 7.101], [8.406, 7.182, 8.138], [3.381, 9.08, 11.958], [0.491, 7.145, 8.03], [9.104, 4.69, 10.191], [7.876, 1.835, 9.948], [2.058, 3.404, 5.487], [9.74, 7.282, 9.076], [10.066, 5.988, 10.008], [6.996, 8.926, 10.092], [4.563, 2.6, 8.375], [2.253, 7.992, 11.598], [3.531, 5.278, 11.942], [3.153, 6.188, 20.019], [5.439, 8.671, 7.87], [9.747, 8.262, 11.752], [3.94, 5.146, 5.348], [1.858, 6.798, 5.757], [3.889, 5.574, 10.251], [4.308, 0.776, 6.046], [7.791, 6.113, 12.419], [0.812, 8.56, 12.081], [6.03, 9.64, 9.02], [7.02, 7.79, 5.964], [5.877, 9.871, 12.298], [3.914, 1.2, 11.984], [7.302, 1.797, 8.432], [9.695, 8.484, 10.126], [4.41, 7.724, 5.602], [0.564, 7.515, 6.434], [6.999, 8.855, 11.721], [9.622, 7.086, 5.806], [4.414, 2.258, 5.298], [3.196, 2.365, 11.092], [9.29, 1.223, 12.17], [1.221, 1.483, 8.919], [6.127, 2.892, 8.473], [3.434, 6.524, 6.084], [4.664, 5.434, 12.984], [3.928, 3.719, 7.42], [5.436, 10.142, 5.689], [4.317, 1.161, 7.638], [8.194, 6.815, 6.557], [3.628, 3.622, 5.832], [8.135, 2.38, 7.148], [2.41, 6.482, 12.155], [0.884, 2.815, 6.416], [3.536, 6.479, 7.694], [10.212, 1.287, 9.452], [1.424, 10.497, 6.495], [8.848, 4.271, 8.661], [2.868, 0.084, 5.758], [5.616, 8.594, 6.253], [9.819, 3.441, 10.898], [0.703, 9.109, 6.176], [6.725, 7.332, 12.138], [9.3, 6.854, 12.397], [4.78, 10.176, 9.948], [10.112, 3.799, 6.327], [4.134, 2.799, 9.882], [3.254, 6.595, 9.24], [1.507, 2.741, 7.932], [7.826, 5.167, 11.07], [8.515, 9.237, 12.289], [4.47, 10.235, 11.558], [2.455, 7.786, 9.91], [6.763, 6.417, 20.034], [6.733, 4.208, 16.646], [10.228, 0.681, 22.173], [8.481, 10.064, 21.886], [9.84, 3.119, 18.669], [6.729, 9.742, 23.698], [8.479, 7.341, 21.694], [8.476, 2.091, 21.686], [0.018, 4.858, 17.757], [4.975, 6.32, 18.123], [8.541, 0.897, 17.745], [4.978, 8.595, 23.275], [10.187, 0.894, 20.094], [0.061, 0.617, 15.186], [1.477, 8.597, 23.279], [1.477, 4.818, 21.888], [10.059, 5.942, 15.983], [4.977, 10.065, 21.883], [8.477, 3.342, 23.272], [8.522, 5.782, 18.088], [8.478, 4.816, 21.886], [10.182, 8.562, 20.024], [8.685, 7.195, 19.636], [3.229, 2.05, 23.642], [3.232, 7.301, 23.651], [0.635, 8.274, 17.659], [6.728, 5.93, 22.177], [5.492, 9.09, 18.452], [10.087, 1.871, 16.541], [1.877, 3.718, 18.702], [4.975, 4.817, 21.887], [6.724, 7.302, 23.646], [6.727, 2.05, 23.64], [1.625, 6.091, 17.862], [1.012, 0.922, 17.854], [4.974, 7.342, 21.691], [2.972, 8.693, 19.337], [4.975, 2.091, 21.686], [10.224, 2.048, 23.645], [1.477, 10.066, 21.886], [3.227, 0.681, 22.171], [1.474, 7.344, 21.696], [3.268, 1.231, 19.864], [8.433, 1.932, 19.542], [8.479, 8.594, 23.277], [3.344, 5.032, 18.051], [3.226, 9.743, 23.699], [1.474, 2.093, 21.689], [4.976, 3.342, 23.272], [10.229, 9.741, 23.702], [10.225, 7.299, 23.654], [1.395, 7.468, 19.446], [10.227, 5.932, 22.18], [1.41, 2.01, 19.485], [1.476, 3.344, 23.274], [6.729, 0.679, 22.171], [3.226, 5.932, 22.179], [8.584, 7.241, 16.316], [7.043, 3.351, 19.508], [8.278, 8.437, 18.072], [6.755, 0.816, 20.078], [6.56, 2.222, 15.89], [6.532, 4.968, 18.441], [5.177, 1.95, 19.408], [6.727, 4.49, 23.7], [8.518, 2.316, 15.28], [6.661, 7.201, 15.999], [10.311, 5.968, 19.946], [5.543, 1.443, 17.516], [10.227, 4.489, 23.702], [4.722, 7.706, 19.565], [3.226, 4.49, 23.702], [3.725, 4.904, 16.129], [8.755, 0.337, 14.157], [6.744, 0.336, 15.161], [10.024, 4.207, 13.967], [10.018, 9.829, 18.359], [5.42, 3.08, 14.626], [0.531, 3.576, 16.312], [2.874, 3.755, 11.886], [7.56, 5.394, 13.797], [4.731, 3.822, 18.881], [3.0, 2.764, 14.966], [3.221, 10.05, 17.228], [6.733, 9.473, 16.796], [5.632, 5.233, 14.969], [1.607, 7.352, 15.583], [8.742, 9.0, 15.49]]}, "structure_after_r2SCAN": {"cell_angstrom": [10.5, 10.5, 29.0], "elements": "O Si O O O O Si O O O Si O O Si O O Si Si Si O O Si O O O Si Si O Si O O O Si O O Si Si O O Si O Si O Si O O O O Si Si O O Si O O Si O O Si O O O O O O O Si O O O Si O O O Hf O O O O O Hf O O Hf O O Hf O O O Hf O O O Hf O O O Hf O Hf O O O O O O O O O O O Hf O O Hf Hf Hf O O Hf O O Hf Hf Hf Hf Hf Hf Hf O O O Hf Hf Hf O O O O O O Hf O O Lu O Tl Lu O O O O O Tl Tl Lu Lu Tl O", "tags": "0100100010110011011101001011001101001001100010000001001000010111011011111122122211121122122121122121112221121222221121222221212221111111211112121111111111111111", "positions_angstrom": [[7.891, 5.193, 6.436], [9.378, 1.847, 10.655], [6.822, 0.282, 8.166], [1.609, 0.13, 8.117], [1.923, 1.665, 10.366], [0.536, 1.276, 5.995], [8.693, 3.921, 7.101], [8.406, 7.182, 8.138], [3.478, 9.017, 11.965], [0.491, 7.145, 8.03], [9.141, 4.676, 10.197], [7.887, 1.843, 9.946], [2.058, 3.404, 5.487], [9.74, 7.282, 9.076], [10.078, 5.984, 9.986], [6.987, 8.875, 10.053], [4.563, 2.6, 8.375], [2.308, 7.985, 11.591], [3.57, 5.265, 11.905], [3.423, 6.037, 19.737], [5.439, 8.671, 7.87], [9.826, 8.349, 11.679], [3.94, 5.146, 5.348], [1.858, 6.798, 5.757], [3.898, 5.537, 10.214], [4.308, 0.776, 6.046], [7.95, 6.18, 12.44], [0.888, 8.638, 12.004], [6.03, 9.64, 9.02], [7.02, 7.79, 5.964], [5.931, 9.879, 12.248], [3.9, 1.16, 11.966], [7.302, 1.797, 8.432], [9.765, 8.53, 10.051], [4.41, 7.724, 5.602], [0.564, 7.515, 6.434], [7.044, 8.854, 11.686], [9.622, 7.086, 5.806], [4.414, 2.258, 5.298], [3.186, 2.344, 11.104], [9.514, 1.146, 12.042], [1.221, 1.483, 8.919], [6.127, 2.892, 8.473], [3.434, 6.524, 6.084], [4.762, 5.481, 12.864], [3.928, 3.719, 7.42], [5.436, 10.142, 5.689], [4.317, 1.161, 7.638], [8.194, 6.815, 6.557], [3.628, 3.622, 5.832], [8.135, 2.38, 7.148], [2.417, 6.452, 12.097], [0.884, 2.815, 6.416], [3.536, 6.479, 7.694], [10.183, 1.293, 9.32], [1.424, 10.497, 6.495], [8.848, 4.271, 8.661], [2.868, 0.084, 5.758], [5.616, 8.594, 6.253], [9.895, 3.412, 10.814], [0.703, 9.109, 6.176], [6.829, 7.333, 12.122], [9.425, 6.928, 12.3], [4.785, 10.184, 9.935], [10.112, 3.799, 6.327], [4.112, 2.749, 9.872], [3.279, 6.592, 9.239], [1.507, 2.741, 7.932], [7.921, 5.129, 11.17], [8.561, 9.298, 12.132], [4.503, 10.214, 11.553], [2.508, 7.799, 9.9], [7.045, 6.286, 19.745], [6.898, 4.167, 16.38], [10.538, 0.564, 21.861], [8.79, 9.947, 21.574], [9.839, 3.068, 18.16], [7.038, 9.625, 23.386], [8.789, 7.224, 21.382], [8.785, 1.974, 21.375], [0.176, 4.86, 17.495], [5.197, 6.141, 17.866], [8.791, 0.701, 17.462], [5.287, 8.478, 22.963], [10.509, 0.827, 19.747], [0.169, 0.372, 15.168], [1.786, 8.48, 22.967], [1.786, 4.701, 21.577], [10.258, 5.967, 15.786], [5.287, 9.948, 21.572], [8.786, 3.225, 22.961], [8.657, 5.673, 17.783], [8.788, 4.699, 21.575], [10.491, 8.457, 19.556], [8.948, 7.128, 19.254], [3.538, 1.933, 23.33], [3.542, 7.184, 23.339], [1.54, 8.544, 17.402], [7.037, 5.813, 21.866], [6.065, 8.943, 18.407], [10.292, 1.892, 16.319], [1.973, 3.676, 18.53], [5.285, 4.7, 21.576], [7.034, 7.185, 23.334], [7.036, 1.933, 23.329], [1.823, 6.078, 17.606], [1.333, 0.984, 17.518], [5.283, 7.225, 21.379], [3.425, 8.591, 19.265], [5.285, 1.974, 21.375], [10.534, 1.932, 23.334], [1.786, 9.949, 21.574], [3.537, 0.564, 21.86], [1.784, 7.227, 21.384], [3.585, 1.087, 19.555], [8.707, 1.797, 19.25], [8.788, 8.477, 22.965], [3.505, 4.916, 17.877], [3.536, 9.626, 23.387], [1.784, 1.976, 21.377], [5.286, 3.225, 22.961], [10.539, 9.624, 23.39], [10.534, 7.182, 23.343], [1.79, 7.447, 19.185], [10.536, 5.815, 21.869], [1.772, 1.883, 19.215], [1.785, 3.227, 22.963], [7.039, 0.562, 21.859], [3.536, 5.815, 21.868], [8.494, 7.03, 15.741], [7.233, 3.187, 19.285], [8.743, 8.284, 17.534], [7.076, 0.67, 19.773], [6.798, 2.233, 15.558], [6.748, 4.815, 18.221], [5.491, 1.809, 19.124], [7.036, 4.373, 23.388], [8.775, 2.337, 15.004], [6.554, 7.174, 15.772], [10.536, 5.889, 19.594], [5.971, 1.306, 17.237], [10.536, 4.372, 23.391], [5.111, 7.558, 19.311], [3.535, 4.373, 23.39], [3.792, 4.796, 15.916], [8.954, 0.244, 13.995], [7.008, 0.326, 14.916], [10.398, 4.276, 13.818], [10.442, 9.728, 17.878], [5.593, 3.08, 14.345], [0.787, 3.572, 16.019], [2.909, 3.744, 11.891], [7.835, 5.633, 13.92], [4.906, 3.618, 18.533], [3.224, 2.585, 14.933], [3.497, 9.888, 16.978], [7.118, 9.658, 16.758], [5.634, 5.265, 14.9], [1.801, 7.275, 15.32], [8.815, 8.725, 14.9]]}, "run_times": ["melt and quench of 2 cells with the learned potential PET-MAD, 64 runs (160 atoms): 1,968 to 5,215 s each on 4 vCPUs (AMD EPYC, Intel Xeon).", "r²SCAN relaxation, 125 runs (160 atoms): 128 to 1,288 s each on 16 vCPUs (AMD EPYC, Intel Xeon).", "HSE06 single point, 4 runs (160 atoms): 514 to 918 s each on 16 vCPUs (AMD EPYC, Intel Xeon)."]}